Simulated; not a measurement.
{"formula": "C12H14CuN4O4", "space_group": "P2_1", "property": "one free layer's structure and bands, and the energy to peel it off the crystal", "method": {"name": "r²SCAN+rVV10, with HSE06 for the gap that is marked so", "program": "dft", "known_error": "Layers with moments or a Hubbard U are all but untested against measurement, and in our tests of r²SCAN+rVV10 on others its exfoliation energies lay within the wide scatter of measurements for three crystals and 35% under the one measurement for a fourth, the gaps of 11 monolayers were on average a fifth narrower than tunnelling spectra give on a substrate (which itself narrows them), and the ionisation energies of three dichalcogenides were within 0.15 eV of the usual values on a substrate, so that with the narrow gaps their affinities came out 0.4 to 0.6 eV too large, while wide-gap BN's ionisation energy was 1.5 eV too small. Those tests were all without HSE06."}, "notes": ["Energies are for each Å² that the layer has in the crystal.", "The layer's values leave out spin–orbit coupling.", "The free layer keeps the order of spins that it has within the crystal, and no other was tried.", "The shortest contact between the crystal's layers is O–H.", "The layer was relaxed with about 14 Å of vacuum between its images, keeping its symmetry, and wasn't tested for distortions or unstable vibrations.", "The space group and the ground state are the bulk crystal's, as are the sizes of the errors in the later notes, though their warnings about the method hold for the layer too.", "The remaining notes are on the crystal's structure and ground state.", "r²SCAN binds monovalent Cu in oxides too weakly against divalent Cu and the metal, by about 0.1 eV for each Cu atom in our test against measurement. So it makes Cu₂O unstable against CuO and Cu, though the real one is stable.", "Without a U, the gap in r²SCAN+rVV10 of a compound with moments on an open d shell can be several times too narrow.", "r²SCAN+rVV10 can choose the wrong magnetic order, or give one to a crystal that really has none."], "caution": "Some of these results are doubtful; see the notes after them.", "structure": {"free_layer": {"layer_group_in_its_standard_setting": "p2_111", "cell": {"a": 8.006, "b": 12.38, "gamma": 90.0}, "columns": ["element", "x", "y", "height_Å", "moment_within_its_sphere_μB"], "atoms": [["Cu", 0.5397, 0.2495, -0.07, 0.66], ["Cu", 0.0397, 0.7505, 0.07, 0.66], ["C", 0.6858, 0.995, -3.967, 0.0], ["C", 0.7478, 0.652, -3.938, 0.0], ["C", 0.7742, 0.0683, -2.979, 0.0], ["C", 0.8173, 0.5729, -2.916, 0.0], ["C", 0.6508, 0.1279, -2.04, 0.0], ["C", 0.0613, 0.0418, -1.954, 0.0], ["C", 0.9326, 0.6335, -1.936, 0.0], ["C", 0.5256, 0.5492, -1.911, 0.0], ["C", 0.7031, 0.4149, -1.695, 0.0], ["C", 0.8765, 0.9141, -1.585, 0.0], ["C", 0.4528, 0.4677, -1.202, 0.0], ["C", 0.1314, 0.9632, -1.181, 0.0], ["C", 0.6314, 0.0368, 1.181, 0.0], ["C", 0.9528, 0.5323, 1.202, 0.0], ["C", 0.3765, 0.0859, 1.585, 0.0], ["C", 0.2031, 0.5851, 1.695, 0.0], ["C", 0.0256, 0.4508, 1.911, 0.0], ["C", 0.4326, 0.3665, 1.936, 0.0], ["C", 0.5613, 0.9581, 1.954, 0.0], ["C", 0.1508, 0.8721, 2.04, 0.0], ["C", 0.3173, 0.4271, 2.916, 0.0], ["C", 0.2742, 0.9317, 2.979, 0.0], ["C", 0.2478, 0.348, 3.938, 0.0], ["C", 0.1858, 0.005, 3.967, 0.0], ["O", 0.4995, 0.1215, -2.24, 0.0], ["O", 0.0842, 0.6333, -2.149, 0.0], ["O", 0.7219, 0.1828, -1.115, 0.07], ["O", 0.8579, 0.683, -0.984, 0.07], ["O", 0.3579, 0.317, 0.984, 0.07], ["O", 0.2219, 0.8172, 1.115, 0.07], ["O", 0.5842, 0.3667, 2.149, 0.0], ["O", 0.9995, 0.8785, 2.24, 0.0], ["N", 0.6842, 0.5145, -2.222, 0.0], ["N", 0.9001, 0.0095, -2.206, 0.0], ["N", 0.5651, 0.3842, -1.074, 0.04], ["N", 0.0146, 0.8839, -0.96, 0.05], ["N", 0.5146, 0.1161, 0.96, 0.05], ["N", 0.065, 0.6158, 1.074, 0.04], ["N", 0.4001, 0.9905, 2.206, 0.0], ["N", 0.1842, 0.4855, 2.222, 0.0], ["H", 0.6657, 0.6113, -4.647, 0.0], ["H", 0.6038, 0.0432, -4.596, 0.0], ["H", 0.7762, 0.9525, -4.591, 0.0], ["H", 0.8515, 0.6883, -4.481, 0.0], ["H", 0.8433, 0.131, -3.515, 0.0], ["H", 0.6071, 0.9365, -3.451, 0.0], ["H", 0.6784, 0.7165, -3.448, 0.0], ["H", 0.8938, 0.5122, -3.415, 0.0], ["H", 0.1121, 0.1159, -2.346, 0.0], ["H", 0.4769, 0.6262, -2.218, 0.0], ["H", 0.8159, 0.3679, -1.771, 0.0], ["H", 0.7615, 0.8691, -1.596, 0.0], ["H", 0.3285, 0.463, -0.797, 0.0], ["H", 0.2564, 0.9576, -0.79, 0.0], ["H", 0.7564, 0.0424, 0.79, 0.0], ["H", 0.8285, 0.537, 0.797, 0.0], ["H", 0.2615, 0.1309, 1.596, 0.0], ["H", 0.3159, 0.6321, 1.771, 0.0], ["H", 0.9769, 0.3738, 2.218, 0.0], ["H", 0.6121, 0.8841, 2.346, 0.0], ["H", 0.3938, 0.4878, 3.415, 0.0], ["H", 0.1784, 0.2835, 3.448, 0.0], ["H", 0.1071, 0.0635, 3.451, 0.0], ["H", 0.3433, 0.869, 3.515, 0.0], ["H", 0.3515, 0.3117, 4.481, 0.0], ["H", 0.2762, 0.0475, 4.591, 0.0], ["H", 0.1038, 0.9568, 4.596, 0.0], ["H", 0.1657, 0.3887, 4.647, 0.0]], "relaxed_in": "r²SCAN+rVV10"}, "bulk_crystal": {"cell": {"a": 7.416, "b": 9.411, "c": 9.482, "beta": 89.95}, "sites": [["Cu", "2a", 0.2348, 0.0023, 0.2477], ["C", "2a", 0.0009, 0.1918, 0.7074], ["C", "2a", 0.098, 0.6798, 0.7937], ["C", "2a", 0.0882, 0.497, 0.9336], ["C", "2a", 0.1801, 0.0732, 0.5188], ["C", "2a", 0.191, 0.158, 0.656], ["C", "2a", 0.2442, 0.5671, 0.9617], ["C", "2a", 0.2708, 0.4046, 0.5657], ["C", "2a", 0.329, 0.9117, 0.9799], ["C", "2a", 0.3902, 0.7913, 0.8795], ["C", "2a", 0.414, 0.4927, 0.5878], ["C", "2a", 0.4534, 0.841, 0.7361], ["C", "2a", 0.4615, 0.3035, 0.7122], ["O", "2a", 0.1276, 0.9485, 0.5275], ["O", "2a", 0.2595, 0.8654, 0.0942], ["O", "2a", 0.223, 0.1368, 0.4045], ["O", "2a", 0.3567, 0.0376, 0.95], ["N", "2a", 0.0026, 0.0679, 0.1716], ["N", "2a", 0.2497, 0.6817, 0.8726], ["N", "2a", 0.3033, 0.2851, 0.6448], ["N", "2a", 0.4675, 0.929, 0.3198], ["H", "2a", 0.005, 0.2371, 0.8128], ["H", "2a", 0.067, 0.7568, 0.7127], ["H", "2a", 0.067, 0.7656, 0.364], ["H", "2a", 0.0762, 0.5932, 0.2875], ["H", "2a", 0.0356, 0.4017, 0.9806], ["H", "2a", 0.1497, 0.4161, 0.5041], ["H", "2a", 0.2572, 0.0907, 0.734], ["H", "2a", 0.3416, 0.8697, 0.6674], ["H", "2a", 0.3524, 0.5475, 0.0347], ["H", "2a", 0.4391, 0.5965, 0.5443], ["H", "2a", 0.5344, 0.7598, 0.6847], ["H", "2a", 0.5023, 0.7397, 0.9348], ["H", "2a", 0.4826, 0.7265, 0.2161], ["H", "2a", 0.4615, 0.4345, 0.2507]], "relaxed_in": "r²SCAN+rVV10", "starting_structure": "a measured one from the Crystallography Open Database"}}, "values": {"exfoliation_energy_meV_per_Å2": null, "layer_band_gap_eV": null, "layer_spacing_in_the_crystal_Å": 5.84, "shortest_contact_between_layers_Å": 2.1}, "ground_state": {"method": "r²SCAN+rVV10", "program": "dft", "energy_above_hull_meV_per_atom": 204, "magnetic_order": "ferromagnetic", "kind_of_order_is_decided_in_this_method": false}, "notes_on_the_results": {"notes": ["The state of the free layer is in doubt, since its cell was still changing at our limit on its steps. So the relaxed layer's figures are unreliable, and none is given as a value. Its structure is given as its runs left it.", "The layer changes its shape when it's freed, with atoms moving by up to 1.7 Å.", "The crystal's layers may have a better stacking, from which peeling would take more, but the search for it didn't settle.", "The edges of the layer's gap belong to opposite spins.", "Where the edges lie is less sure than the gap, since other valleys may come close.", "In HSE06, by the DFT code, at the same positions and without spin–orbit coupling, the layer's gap is 4.18 eV. The crystal's gap in HSE06 is 3.93 eV.", "The remaining notes are on the crystal's structure and ground state.", "The magnetic order is undecided, since the lowest states are too close to rank with confidence. The spins lie 7.4 Å or more apart and hardly couple, so they would be paramagnetic at all but the lowest temperatures."]}, "run_times": {"this_property": ["r²SCAN+rVV10 single point, 7 runs (70 atoms, spin-polarised): from 25 s (30 k-points) to 51 s (6 k-points, cell with vacuum) on 16 vCPUs, summing to 4.5 min.", "r²SCAN+rVV10 relaxation in a fixed cell, 11 runs (70 atoms, 6 k-points, spin-polarised, cell with vacuum): from 98 s (8 steps) to 4.6 min (22 steps) on 16 vCPUs (AMD EPYC), summing to 27 min.", "r²SCAN+rVV10 single point with band energies, 2 runs (70 atoms, 6 k-points, spin-polarised, cell with vacuum): 1.7 min (bands at 14 k-points) and 3.8 min (bands at 36 k-points) on 16 vCPUs (AMD EPYC).", "HSE06 single point with band energies, 2 runs (70 atoms, spin-polarised): 63 s (12 k-points, bands at 4 k-points) and 99 s (4 k-points, bands at 1 k-point, cell with vacuum) on 32 vCPUs (AMD EPYC).", "Together these used 11 vCPU-hours."]}}